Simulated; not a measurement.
{"formula": "GaAlSb2", "space_group": "R3m", "property": "Seebeck coefficient against doping and temperature", "of": {"carriers": "electrons"}, "method": {"name": "Boltzmann equation at a constant relaxation time, on HSE06's bands with spin–orbit coupling, as our own script fitted them to its levels and r²SCAN's", "program": "The DFT code and BoltzTraP2 26.3.1", "known_error": "In our tests on 16 doped crystals with gaps under 1 eV in r²SCAN, it missed 66 measured coefficients by 20 μV/K in the median, and nine in ten by under 70."}, "notes": ["BoltzTraP2 interpolated the bands from 252 k-points that symmetry leaves distinct, and misses further points near the edges by about 2 meV.", "Each mass is that of one parabolic band with as many electrons and the same conductivity or Seebeck coefficient. Those are of the electrons alone, and count the undoped crystal's own among them.", "The values without an axis are for grains of all orientations side by side.", "While one sign of carrier conducts, the coefficient depends on how the relaxation time changes with energy, and not on its length. The second set of values has scattering in proportion to the density of states, which in doped crystals missed measurements by more, nearly always falling short, and sometimes had the wrong sign.", "Doping only moves the Fermi level in the static crystal's bands, which is crude at 10²¹ per cm³. Phonon drag and polarons are left out, and whether the crystal can be so doped or so heated isn't calculated.", "The remaining notes are on the crystal's structure and ground state.", "Without spin–orbit coupling, a narrow gap in r²SCAN+rVV10 of a compound of Sb, Te, Hg or Tl can be too wide as well as too narrow.", "With spin–orbit coupling a gap in r²SCAN+rVV10 is usually too narrow, so it needn't be nearer the real one than the gap without."], "caution": "Some of these results are doubtful; see the notes after them.", "structure": {"cell": {"a": 4.338, "c": 21.234}, "sites": [["Ga", "3a", 0, 0, 0], ["Al", "3a", 0, 0, 0.4997], ["Sb", "3a", 0, 0, 0.1246], ["Sb", "3a", 0, 0, 0.6253]], "relaxed_in": "r²SCAN+rVV10", "starting_structure": "a calculated one from the Materials Project"}, "values": {"net_doping_per_cm3": [1e+18, 1e+19, 1e+20, 1e+21], "seebeck_coefficient_microvolt_per_K": {"300 K": [-184, -82, -69, null], "600 K": [-328, -194, -130, null], "900 K": [-461, -298, -183, null]}, "seebeck_coefficient_with_scattering_by_density_of_states_microvolt_per_K": {"300 K": [-128, -5, -4, null], "600 K": [-215, -52, 15, null], "900 K": [-297, -117, -2, null]}, "seebeck_coefficient_by_axis_microvolt_per_K": {"a": {"300 K": [-187, -80, -67, null], "600 K": [-325, -187, -126, null], "900 K": [-455, -291, -180, null]}, "c": {"300 K": [-171, -91, -76, null], "600 K": [-337, -222, -139, null], "900 K": [-482, -324, -193, null]}}, "conductivity_over_relaxation_time_1e18_per_ohm_m_s": {"300 K": [0.32, 2.4, 15, null], "600 K": [0.25, 2.1, 14, null], "900 K": [0.18, 1.6, 13, null]}, "conductivity_over_relaxation_time_by_axis_1e18_per_ohm_m_s": {"a": {"300 K": [0.38, 3.1, 16, null], "600 K": [0.3, 2.5, 16, null], "900 K": [0.22, 1.9, 14, null]}, "c": {"300 K": [0.18, 1.2, 11, null], "600 K": [0.14, 1.2, 10, null], "900 K": [0.11, 1.1, 9.2, null]}}, "undoped_seebeck_coefficient_microvolt_per_K": {"600 K": -390, "900 K": -252}, "undoped_seebeck_coefficient_with_scattering_by_density_of_states_microvolt_per_K": {"600 K": -670, "900 K": -439}, "undoped_seebeck_coefficient_by_axis_microvolt_per_K": {"a": {"600 K": -445, "900 K": -292}, "c": {"600 K": -199, "900 K": -125}}, "undoped_conductivity_over_relaxation_time_1e18_per_ohm_m_s": {"600 K": 0.001, "900 K": 0.028}, "undoped_conductivity_over_relaxation_time_by_axis_1e18_per_ohm_m_s": {"a": {"600 K": 0.0012, "900 K": 0.032}, "c": {"600 K": 0.00069, "900 K": 0.02}}, "undoped_carriers_of_each_sign_per_cm3": {"600 K": 3100000000000000.0, "900 K": 1.1e+17}, "fermi_level_above_the_conduction_band_bottom_eV": {"300 K": [0.03, 0.16, 0.32, null], "600 K": [-0.04, 0.11, 0.3, null], "900 K": [-0.16, 0.03, 0.25, null]}, "conductivity_mass_in_electron_masses": {"300 K": [0.089, 0.12, 0.19, null], "600 K": [0.11, 0.14, 0.2, null], "900 K": [0.16, 0.17, 0.22, null]}, "seebeck_mass_in_electron_masses": {"300 K": [0.084, 0.13, 0.51, null], "600 K": [0.14, 0.21, 0.54, null], "900 K": [0.27, 0.33, 0.59, null]}, "highest_power_factor_over_relaxation_time_1e10_W_per_m_K2_s": {"300 K": 8.1, "600 K": 31, "900 K": 65}, "doping_at_that_power_factor_per_cm3": {"300 K": 5e+20, "600 K": 5e+20, "900 K": 6e+20}, "seebeck_coefficient_at_that_power_factor_microvolt_per_K": {"300 K": -41, "600 K": -78, "900 K": -108}, "with_a_coefficient_of_at_least_100_microvolt_per_K": {"highest_power_factor_over_relaxation_time_1e10_W_per_m_K2_s": {"300 K": 1.2, "600 K": 28}, "doping_at_that_power_factor_per_cm3": {"300 K": 4e+18, "600 K": 2e+20}, "seebeck_coefficient_at_that_power_factor_microvolt_per_K": {"300 K": -100, "600 K": -100}}, "gap_of_these_bands_eV": 0.81}, "ground_state": {"method": "r²SCAN+rVV10", "program": "dft", "energy_above_hull_meV_per_atom": 3, "magnetic_order": "none"}, "notes_on_the_results": {"notes": ["The bands are r²SCAN's, corrected by a fit to HSE06's own levels at 58 k-points. Near the edges the fit misses a point that is left out of it by about 1 meV, on average.", "The bands have a gap of 0.81 eV, against a gap of 0.51 eV in r²SCAN with spin–orbit coupling.", "Within 0.3 eV of their bottom, the conduction bands have minima at Γ (one valley) and at the zone-boundary point k = (0, 0.5, 1) (3 valleys, 0.23 eV higher). Here k is in the reciprocal axes of the conventional cell. Valleys with a barrier of under 15 meV between them count as one.", "The undoped values hang on the gap, and the coefficient above all on the assumption that electrons and holes have the same relaxation time. At 600 K they hold only for a perfect crystal, since a real one's defects can outnumber so few carriers. At 300 K the gap is too wide for the sums to give them.", "A null Seebeck coefficient at one doping is where the Fermi level would lie over 0.5 eV beyond the gap, which wasn't calculated.", "The highest power factor is sought among the dopings of 10¹⁷ to 10²¹ per cm³ that give the coefficient the carriers' own sign, and leave the Fermi level within 0.5 eV of the gap. At 300, 600 and 900 K it is still rising at one of those limits. At 300 and 600 K its coefficient is under 100 μV/K in size, so the carriers' own conduction of heat would leave a poor thermoelectric."]}, "run_times": {"this_property": ["r²SCAN single point, 2 runs (4 atoms): 5 s (108 k-points) and 8 s (392 k-points) on 4 vCPUs (AMD EPYC).", "r²SCAN single point with band energies, 3 runs (4 atoms, 196 k-points): from 7 s (bands at 11 k-points) to 12 s (bands at 98 k-points) on 4 vCPUs (AMD EPYC), summing to 26 s.", "r²SCAN+SOC single point with band energies, 5 runs (4 atoms, 196 k-points): from 9 s (bands at 10 k-points) to 19 s (bands at 48 k-points) on 4 vCPUs (AMD EPYC), summing to 66 s.", "r²SCAN+SOC single point with band energies, 2 runs (4 atoms, 196 k-points): 14 s (bands at 101 k-points) and 15 s (bands at 92 k-points) on 16 vCPUs (AMD EPYC).", "Gaussian-process model of a hybrid's correction to the bands, 3 runs: 2 s each on 4 vCPUs (AMD EPYC), summing to 6 s.", "HSE06+SOC single point with band energies, 2 runs (4 atoms, 64 k-points, light settings): 68 s (bands at 28 k-points) and 73 s (bands at 20 k-points) on 16 vCPUs (AMD EPYC).", "BoltzTraP2, band interpolation and Boltzmann transport (4 atoms, 14 bands, 252 irreducible k-points): 28 s on 4 vCPUs (AMD EPYC).", "BoltzTraP2, band interpolation and search for valleys (4 atoms, 14 bands, 252 irreducible k-points): 21 s on 4 vCPUs (AMD EPYC).", "Together these used 56 vCPU-minutes."]}}